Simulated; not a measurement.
{"formula": "C", "space_group": "Fd-3m", "property": "point defect", "of": {"defect": "Pt on C's site"}, "method": {"name": "DD-RSH-CAM supercell at one k-point, with the atoms relaxed from where r²SCAN left them after a search in PBEsol, and corrected for its size, with r²SCAN's changes of energy in a larger supercell of 280 atoms", "program": "VASP 6.6.1, with our DFT code for the band gap and the permittivities, and pydefect 0.10.1 for the correction", "known_error": "Only four levels of V to Ni in semiconductors were checked, which were 0.5 eV from measured ones on average and up to 1.2; those tests had no larger supercell, no relaxation in the hybrid and no 4d or 5d guest. This method failed a later check on impurities of many sorts, though it would have passed without the cases in Ge. It missed 6 of 24 measured levels, and we allowed at most a fifth. With each missed one put at a band edge, it was off by 19% of the gap on average, and a guess of mid-gap by 28%. That leaves out 82 more, which it hadn't settled or hadn't been run for. Of the 17 in hosts other than Ge it missed 3, and was off by 14%, against that guess's 25%."}, "notes": ["Where Pt has a partly filled d or f shell, its levels are less sure, since its starting structures and spins come from semilocal functionals, and a hybrid too can misplace such a shell.", "Each charge's spin was chosen at a k-point that splits degenerate levels, and in PBEsol unless another came close there, so a higher one may be the true one. Only the nearest neighbours are listed, so longer bonds may be left out.", "Spin–orbit coupling is left out, though it is strong in the 5d shell of Pt, so any level or spin that involves that shell is less sure.", "The remaining notes are on the crystal's structure and ground state.", "A real form can lie above another if it is made at high pressure or temperature. DFT can also misrank two forms, as r²SCAN puts rutile above anatase, and hcp Co above bcc.", "The gap in r²SCAN is typically 20 to 30% too narrow, by our tests."], "caution": "Some of these results are doubtful; see the notes after them.", "values": {"host_band_gap_eV": 5.57, "stable_charges": [2, 1, 0, -1, -2], "transition_levels": [{"charges": "+2/+1", "above_valence_band_eV": 1.44, "below_conduction_band_eV": 4.14}, {"charges": "+1/0", "above_valence_band_eV": 2.68, "below_conduction_band_eV": 2.89}, {"charges": "0/-1", "above_valence_band_eV": 4.15, "below_conduction_band_eV": 1.42}, {"charges": "-1/-2", "above_valence_band_eV": 5.23, "below_conduction_band_eV": 0.34}], "capture_of_a_carrier": {"charge_before": 1, "captures": "electron", "zero_phonon_line_eV": 2.89, "relaxation_energy_eV": 0.3, "mean_phonon_energy_meV": 86, "huang_rhys_factor": null, "classical_barrier_to_nonradiative_capture_eV": 5.54, "emission_peak_if_radiative_eV": 2.59, "emission_width_at_300_K_eV": 0.39}}, "structure": {"origin_choice": 2, "cell": {"a": 3.56}, "sites": [["C", "8a", 0.125, 0.125, 0.125]], "relaxed_in": "r²SCAN", "starting_structure": "a measured one from the Crystallography Open Database"}, "ground_state": {"method": "r²SCAN", "program": "our DFT code", "energy_above_hull_meV_per_atom": 113, "magnetic_order": "none"}, "notes_on_the_results": {"notes": ["Charges from +2 to −4 were calculated, in a supercell of 128 atoms whose images lie 10.1 Å apart. There, at one mean-value k-point, away from Γ, VASP relaxed 22 defect structures with PBEsol, and then, with r²SCAN, the best at each charge that the defect held. A relaxation stops, often at its first step in the second functional, once it is predicted to gain under 4 meV more in the first or 8 meV in the second, and that gain is counted. One that runs out of steps may have up to 50 meV left. The size correction (after Kumagai and Oba) uses a static permittivity of 5.8.", "VASP then relaxed the perfect cell and seven of the defect's structures in DD-RSH-CAM, on the same lattice. The perfect cell's atoms hardly moved. The valence-band top is the perfect cell's highest level, moved by r²SCAN's step from its k-point to the true top, and the gap of 5.6 eV is DD-RSH-CAM's by our DFT code. DD-RSH-CAM's share of exact exchange falls from 100% at short range to 17% at long range, which is the inverse of the crystal's electronic permittivity, and is half way between at 0.3 Å.", "With r²SCAN, VASP also relaxed the states that are stable or nearly so in a larger supercell, of 280 atoms whose images lie 12.8 Å apart, and corrected them likewise. That changed their energies by −0.25 eV at +2, −0.13 eV at +1, −0.04 eV at 0, −0.30 eV at −1 and −0.51 eV at −2. DD-RSH-CAM wasn't run in that cell, and its energies at those charges are given the same changes. A still larger cell might move a level by up to as much again, either way.", "As the Fermi level rises through the gap, the defect's charge goes from +2 to +1, then 0, then −1, then −2. (+2/+1) lies 1.44 eV above the valence-band top and 4.14 eV below the conduction-band bottom. (+1/0) lies 2.68 eV above the valence-band top and 2.89 eV below the conduction-band bottom. (0/−1) lies 4.15 eV above the valence-band top and 1.42 eV below the conduction-band bottom. (−1/−2) lies 5.23 eV above the valence-band top and 0.34 eV below the conduction-band bottom.", "Counting from the valence-band top, the study from r²SCAN's energies, in HSE06's gap of 5.3 eV, has (+2/+1) at 1.39 eV; (+1/0) at 2.64 eV; (0/−1) at 4.02 eV; (−1/−2) at 5.09 eV. That puts (+2/+1) 3.92 eV, (+1/0) 2.66 eV, (0/−1) 1.28 eV and (−1/−2) 0.22 eV below HSE06's conduction-band bottom.", "At a charge of 0, it has 4 C at 1.83 to 1.88 Å, where C had 4 C at 1.54 Å. At a charge of −1, with one unpaired electron and 41% of the atoms' spin on one Pt, it has 4 C at 1.84 to 1.89 Å, where C had 4 C at 1.54 Å. At a charge of +1, with one unpaired electron and 72% of the atoms' spin on one Pt and two C, it has 4 C at 1.85 Å, where C had 4 C at 1.54 Å. At a charge of −2, with two unpaired electrons and 43% of the atoms' spin on one Pt, it has 4 C at 1.87 to 1.90 Å, where C had 4 C at 1.54 Å. At a charge of +2, it has 4 C at 1.85 Å, where C had 4 C at 1.54 Å.", "The defect's own relaxation in DD-RSH-CAM gained 0.01 eV at +2, 0.01 eV at +1, 0.02 eV at 0, 0.01 eV at −1, 0.01 eV at −2, 0.01 eV at −3 and 0.02 eV at −4.", "At a charge of +1 the defect can capture an electron from the conduction-band bottom, which frees 2.89 eV. The atoms then move, by 1.8 amu^½ Å in mass-weighted distance, and give 0.30 eV to phonons, so the emission peaks at 2.59 eV. By the forces that set off that motion, the phonons' mean energy is 86 meV, and so the Huang–Rhys factor is 3.5. That makes the band 0.38 eV wide at half its height in the cold, and 0.39 eV at 300 K. The two states' parabolas cross 5.5 eV up, which is the classical barrier to capture without light. Any error in DD-RSH-CAM's gap passes into these energies. Stiff modes rule the phonons' mean energy, and far softer ones the atoms' motion, so that Huang–Rhys factor can't be trusted. This isn't the light of a transition within Pt's own d or f shells, which wasn't calculated. This hybrid's light wasn't checked against measurement.", "The functionals r²SCAN, HSE06 and DD-RSH-CAM agree that this defect can turn positive (a donor level) or negative (an acceptor level), and that it is stable at a charge of +2, +1, 0, −1 and −2. A level counts here however deep it is, and needn't dope the crystal. Of the levels that can be compared, (+2/+1) differs most: r²SCAN, HSE06 and DD-RSH-CAM put it 26%, 23% and 26% of the way up their gaps, and differ by 3% of the gap. These results aren't independent: each hybrid starts from r²SCAN's structures and spins and tries no other charge, and r²SCAN takes HSE06's band edges.", "Across a series of dopants on C's site in this crystal, r²SCAN, HSE06 and DD-RSH-CAM agree on the trend of the levels that all three give as values. Among 16 dopants, 226 pairs of those levels have the same charges and lie at least 5% of the gap apart in some functional, and all three put 226 of these pairs in the same order. That leaves out any level that one of them doesn't settle, on which they may agree less. On whether a dopant can turn positive, negative, both or neither anywhere in the gap, they agree for 14 of the 15 whose stable charges all three give.", "The remaining notes are on the crystal's structure and ground state.", "Another structure of this formula, a measured one (COD 1200018) in space group R-3m, whose strongest bonds, judged by their lengths, form layers, lies 113 meV per atom below the crystal."]}, "run_times": {"this_property": ["Our DFT code, r²SCAN DFPT permittivity and Born charges with their ground state (2 atoms, 9×9×9 k-mesh, further k-points of its own for the field's response): 3 s on 4 vCPUs (Intel Xeon 6975P-C).", "Our DFT code, RPA@r²SCAN dielectric matrix at one q-point with its ground state (2 atoms, 3×3×3 k-mesh, 101 empty bands, 150 eV screening cutoff): 1 s on 4 vCPUs (AMD EPYC).", "Our DFT code, DD-RSH-CAM single point (2 atoms, 432 k-points): 1 s on 16 vCPUs (AMD EPYC).", "Our DFT code, DD-RSH-CAM's screened stand-in single point with band energies (2 atoms, 432 k-points, bands at 2 k-points): 2 s on 16 vCPUs (AMD EPYC).", "Our DFT code, r²SCAN single point (2 atoms, 9×9×9 k-mesh): 3 s on 4 vCPUs (AMD EPYC).", "Our DFT code, HSE06 single point with band energies (2 atoms, 432 k-points, bands at 2 k-points): 3 s on 16 vCPUs (Intel Xeon).", "Our DFT code, r²SCAN single point with band energies (2 atoms, 12×12×12 k-mesh, bands at 4 k-points): 2 s on 4 vCPUs (AMD EPYC).", "Our DFT code, r²SCAN DFPT Γ-point phonons, permittivity and Born charges with their ground state (2 atoms, 9×9×9 k-mesh, further k-points of its own for the field's response): 4 s on 4 vCPUs (AMD EPYC).", "pydefect, finite-size charge corrections, 36 runs: 2 to 3 s each on 4 vCPUs, summing to 81 s.", "Its runs, timed or not, include those on the perfect crystal, and the semilocal search for the defect's structures."]}}